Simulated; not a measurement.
{"formula": "CuScHfS4", "space_group": "Imma", "property": "point defect", "of": {"defect": "Zr on Sc's site"}, "method": {"name": "DD-RSH-CAM supercell at one k-point, with the atoms held where r²SCAN left them after a search in PBEsol, and corrected for its size", "program": "VASP 6.6.1, with our DFT code for the band gap and the permittivities, and pydefect 0.10.1 for the correction", "known_error": "Seventeen donors' levels were 0.19 eV from measured ones on average, but the six deeper than 0.1 eV were 0.4 off and the worst 1.7."}, "notes": ["Only the nearest neighbours are listed, so longer bonds may be left out.", "A shallow level's depth isn't the hybrid's own, since the model takes its mass and permittivity from the study in r²SCAN.", "The remaining notes are on the crystal's structure and ground state.", "r²SCAN puts Cu's and Ag's filled d levels too high, so such a compound's gap is typically 0.6 to 1.1 eV too narrow, and can close."], "caution": "Some of these results are doubtful; see the notes after them.", "structure": {"cell": {"a": 7.343, "b": 7.343, "c": 10.401}, "sites": [["Cu", "4e", 0, 0.25, 0.6202], ["Sc", "4a", 0, 0, 0], ["Hf", "4c", 0.25, 0.25, 0.25], ["S", "8h", 0, 0.0076, 0.2493], ["S", "8i", 0.2442, 0.25, 0.0066]], "relaxed_in": "r²SCAN", "starting_structure": "a calculated one from the Alexandria database"}, "values": {"host_band_gap_eV": 1.2, "stable_charges": [1, 0], "further_charges_may_be_stable": true, "transition_levels": [{"charges": "+1/0", "above_valence_band_eV": 1.2, "below_conduction_band_eV": 0.0, "kind": "shallow donor"}]}, "ground_state": {"method": "r²SCAN", "program": "our DFT code", "energy_above_hull_meV_per_atom": 0, "magnetic_order": "none"}, "notes_on_the_results": {"notes": ["Those differ slightly, which adds to the error of any difference between the runs, and can by itself fail a check.", "Charges from +1 to −1 were calculated, in a supercell of 56 atoms whose images lie 10.4 Å apart. There, at one mean-value k-point, away from Γ, VASP relaxed ten defect structures with PBEsol, and then, with r²SCAN, the best at each charge that the defect held. A relaxation stops, often at its first step in the second functional, once it is predicted to gain under 4 meV more in the first or 8 meV in the second, and that gain is counted. One that runs out of steps may have up to 50 meV left. The size correction (after Kumagai and Oba) uses a static permittivity of 18 to 27 by axis, from our DFT code's perturbation theory with r²SCAN. That functional gives this crystal a direct gap of only 0.18 eV, so the permittivity is a rough one, from a coarse k-mesh that avoids the points of high symmetry.", "VASP then ran DD-RSH-CAM on two of the defect's structures and on the perfect cell, with the atoms held. Those are the states that were stable in r²SCAN or might become so, with any other spin that lay lowest in PBEsol but that neither of the two could hold, and the hybrid hasn't tested any other charge. The valence-band top is the perfect cell's highest level, moved by r²SCAN's step from its k-point to the true top, and the gap of 1.2 eV is DD-RSH-CAM's by our DFT code. These values leave out spin–orbit coupling, which hardly changes the ground state's gap. DD-RSH-CAM's share of exact exchange falls from 100% at short range to 10% at long range, which is the inverse of the crystal's electronic permittivity, and is half way between at 0.4 Å. Where a band edge is made of d levels whose shell isn't full, DD-RSH-CAM's gap can be far too wide: by 1 to 3 eV in the monoxides from MnO to NiO (Liu et al., 2020, J. Phys.: Condens. Matter 32, 015502). In our tests it is 0.7 eV too wide in TiO₂, whose shell is empty, and in LiCoO₂, whose cobalt has no moment, it is 6.5 eV where HSE06 gives 4.2. In our tests DD-RSH-CAM gives Cu₂O its measured gap, but makes those of CuCl, CuBr and CuI 0.5 to 0.8 eV too wide.", "As the Fermi level rises through the gap, the defect's charge goes from +1 to 0. (+1/0) is shallow: no deeper state of its electron was found, and a hydrogen-like model with a calculated band mass of 0.22 free-electron masses binds it by under 0.01 eV. No negative state was found to be stable in the gap.", "Counting from the valence-band top, the study from r²SCAN's energies, in HSE06's gap of 0.9 eV, has (+1/0) shallow, under 0.01 eV from the conduction-band bottom by a hydrogen-like model.", "At a charge of +1, it has 6 S at 2.56 to 2.58 Å, where Sc had 6 S at 2.57 to 2.59 Å.", "Where Zr has a partly filled d or f shell, its levels are less sure, since its structures and spins come from semilocal functionals, and a hybrid too can misplace such a shell. At a charge of −1 the extra electrons spread widely from each of the search's usual starting structures that settled in PBEsol, whose conduction band lies too low. So four distorted starting structures were relaxed again at a k-point where that band lies 0.60 eV higher. None gave a settled structure with those electrons localised in the gap. A DX centre isn't ruled out."]}, "run_times": {"this_property": ["Our DFT code, r²SCAN DFPT permittivity and Born charges with their ground state (14 atoms, 5×5×5 k-mesh, 9×9×9 k-mesh for the density and further k-points of its own for the field's response): 3.2 min on 16 vCPUs (Intel Xeon).", "Our DFT code, RPA@r²SCAN dielectric matrix at one q-point with its ground state (14 atoms, 4 k-points, 1,170 empty bands, 150 eV screening cutoff): 77 s on 16 vCPUs (Intel Xeon).", "Our DFT code, DD-RSH-CAM single point (14 atoms, 4×4×4 k-mesh): 3.1 min on 16 vCPUs (Intel Xeon).", "Our DFT code, r²SCAN single point (14 atoms, 3×3×3 k-mesh): 8 s on 4 vCPUs (Intel Xeon).", "Our DFT code, HSE06 single point, 2 runs (14 atoms, 4×4×4 k-mesh): 56 to 70 s each on 16 vCPUs (Intel Xeon).", "Our DFT code, HSE06 single point with band energies (14 atoms, 4×4×4 k-mesh, bands at 4 k-points): 2.4 min on 16 vCPUs (Intel Xeon).", "Our DFT code, r²SCAN single point with band energies (14 atoms, 4×4×4 k-mesh, bands at 4 k-points): 14 s on 4 vCPUs (Intel Xeon).", "Our DFT code, r²SCAN DFPT permittivity and Born charges with their ground state (14 atoms, 3×3×3 k-mesh): 2.5 min on 16 vCPUs (Intel Xeon).", "Our DFT code, r²SCAN DFPT Γ-point phonons with their ground state (14 atoms, 3×3×3 k-mesh): 11 min on 16 vCPUs (Intel Xeon).", "pydefect, finite-size charge corrections, 10 runs: 1 to 2 s each on 4 vCPUs (AMD EPYC), summing to 17 s.", "Its runs, timed or not, include those on the perfect crystal, and the semilocal search for the defect's structures."]}}